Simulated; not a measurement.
{"formula": "Ba2OI2", "space_group": "Ibam", "property": "orbital make-up of the electronic states", "method": {"name": "r²SCAN+rVV10, with Löwdin's projections of the states", "program": "our DFT code", "known_error": "In our tests on 61 crystals, our DFT code and VASP agreed within 0.05 eV on a centre and 1 point on a share nine times in ten, but another choice of orbitals often changes a share by 10 to 60% of itself, and typically moves a centre by 0.1 eV, or by 0.3 for an early metal's d and 0.7 for a metal's p."}, "notes": ["Our DFT code projects the states on free atoms' orbitals, made orthogonal by Löwdin's method, and our own script averages over energy, so counts and shares are approximate.", "A shell's centre is the mean energy of the middle 80% of its filled states, over all its element's atoms, and its marks are the means around their 10% and 90% points. Its count includes its share of the bonds, so a formally empty shell has one too.", "What a shell has below the lowest energy that is counted, as in the 2s bands of N, O and F, is left out, so its count can be short.", "Energies are from the valence-band top, and states are counted down to −12 eV, or −17 for Ba 5p. A shell may have gaps between its marks, so its centre is a mean and needn't be a level. Weight in a distant band can pull a mark far out, and the centre too.", "The shares of the highest filled and the lowest empty state are means over any states that are degenerate with them. Those within 0.3 eV can differ, since a flatter band nearby can outweigh that state.", "The rest of the states lies in shells that aren't named, such as most elements' outer s, or in no orbital, as between the atoms. Most metals' empty p shells aren't projected on, so their neighbours' counts and shares take in part of that weight.", "The empty d shell of Ba is projected on for the shares, and not for the counts.", "The d shell of Ba is wide enough to take in part of the neighbours' states, so its weight in the filled states can be too high.", "These states are calculated without spin–orbit coupling, which would split Ba 5p and I 5p.", "The remaining notes are on the crystal's structure and ground state.", "The gap in r²SCAN+rVV10 is typically 20 to 30% too narrow, by our tests.", "With spin–orbit coupling a gap in r²SCAN+rVV10 is usually too narrow, so it needn't be nearer the real one than the gap without."], "values": {"filled_shells": {"Ba 5p": {"electrons_per_atom": 6.0, "centre_eV": -11.16, "lower_mark_eV": -11.9, "upper_mark_eV": -10.5}, "O 2p": {"electrons_per_atom": 5.4, "centre_eV": -0.54, "lower_mark_eV": -2.1, "upper_mark_eV": -0.2}, "I 5p": {"electrons_per_atom": 5.7, "centre_eV": -1.58, "lower_mark_eV": -2.3, "upper_mark_eV": -0.7}}, "shares_within_0.3_eV_of_the_valence_band_top_percent": {"O 2p": 60, "I 5p": 32, "Ba 5d": 4, "the rest": 4}, "shares_within_0.3_eV_of_the_conduction_band_bottom_percent": {"Ba 5d": 91, "I 5p": 1, "the rest": 8}, "shares_of_the_highest_filled_state_percent": {"O 2p": 56, "I 5p": 36, "Ba 5d": 4, "the rest": 3}, "shares_of_the_lowest_empty_state_percent": {"Ba 5d": 93, "the rest": 7}}, "structure": {"cell": {"a": 7.445, "b": 14.012, "c": 6.794}, "sites": [["Ba", "8j", 0.174, 0.094, 0], ["O", "4a", 0, 0, 0.25], ["I", "8j", 0.1607, 0.3499, 0]], "relaxed_in": "r²SCAN+rVV10", "starting_structure": "a calculated one from the Materials Project"}, "ground_state": {"method": "r²SCAN+rVV10", "program": "our DFT code", "energy_above_hull_meV_per_atom": 0, "magnetic_order": "none"}, "notes_on_the_results": {"notes": ["The highest energy at which Ba 5p holds most of the states is −10.28 eV, and the next band begins 7.75 eV above that."]}, "run_times": {"this_property": ["Our DFT code, r²SCAN+rVV10 single point with density of states, 2 runs (10 atoms, 4×4×4 k-mesh, 9×9×9 k-mesh for the density of states): 23 to 34 s each on 16 vCPUs (AMD EPYC).", "Of these, the runs added for the analysis of the shells (methods run: r²SCAN+rVV10) used 6.1 vCPU-minutes.", "Of these, the runs added for the analysis of the band edges (methods run: r²SCAN+rVV10) used 9.1 vCPU-minutes.", "A calculation may also rest on runs that weren't added for it."]}}